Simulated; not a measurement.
{"formula": "TiV2Ir", "space_group": "Ama2", "property": "Mössbauer parameters", "of": {"nucleus": "193Ir"}, "method": {"name": "r²SCAN", "program": "dft", "known_error": "These runs use the DFT code's usual PAW data, as the ground state did."}, "notes": ["The hyperfine field rests on the calculated magnetic order, leaves out its orbital and dipolar parts, which can be as large, and isn't given as a value. It has hardly been tested at this nucleus, and may be several times off.", "Spin–orbit coupling is left out, which can move the gradients at and beside Ir. In our tests it moved some heavy elements' by next to nothing, and Bi's in Bi₂Se₃ by over half.", "The gradients are those of the magnetic state, whose order, uneven filling of the orbitals or slight distortion can give a site a gradient or an asymmetry that the structure's symmetry forbids."], "caution": "The crystal's structure or ground state is in some doubt; see the notes after the results.", "structure": {"cell": {"a": 4.813, "b": 6.847, "c": 6.855}, "sites": [["Ti", "4b", 0.25, 0.1253, 0], ["V", "4a", 0, 0, 0.3724], ["V", "4b", 0.25, 0.3733, 0.2485], ["Ir", "4b", 0.25, 0.2461, 0.6238]], "relaxed_in": "r²SCAN", "starting_structure": "a calculated one from the Open Quantum Materials Database"}, "values": {"sites": {"Ir": {"isomer_shift_mm_per_s": 2.29, "quadrupole_splitting_mm_per_s": 0.42, "Vzz_1e21_V_per_m2": 2.72, "asymmetry": 0.17, "Vzz_axis": "at 64° to its shortest bond (to V)", "contact_hyperfine_field_T": null}}}, "ground_state": {"method": "r²SCAN", "program": "dft", "energy_above_hull_meV_per_atom": 42, "magnetic_order": "antiferromagnetic"}, "notes_on_the_results": {"notes": ["The parameters are for atoms at rest. Velocities are for the γ ray of 73 keV. The splitting has the sign of eQVzz, for the ground level's tabulated quadrupole moment Q of +751 mb (Stone, IAEA, INDC(NDS)-0833, 2021).", "At Ir, a coarser mesh of k-points changes the quadrupole splitting by 0.03 mm/s.", "At Ir the calculation gives a contact hyperfine field of size 6.0 T.", "By Löwdin's projections in the DFT code, Ir's d orbitals hold 7.90 electrons, and dxy + dx²−y² − (dxz + dyz)/2 − dz² is −0.01, with z along the axis of Vzz. These counts move charge from anions to cations, so they compare only between sites with like neighbours, and to about 0.03 electron. A positive imbalance makes Vzz more positive, but uneven p orbitals, which aren't counted, often outweigh it.", "The isomer shift is against Ir metal, from the density at the nucleus by a straight line that is fitted to the measured shifts of 7 sites. So few sites make the known error itself unsure, and five of them are complex ions, which we calculated in salts of our own choice.", "The remaining notes are on the crystal's structure and ground state.", "DFT often gives a metal weak moments that the real one lacks, so this one's may not be real."]}, "run_times": {"this_property": ["r²SCAN single point with electric field gradients (16 atoms, 840 k-points, spin-polarised): 3.1 min on 16 vCPUs (Intel Xeon).", "r²SCAN single point with electric field gradients on a coarser k-mesh as a check (16 atoms, 350 k-points, spin-polarised): 2.8 min on 4 vCPUs (Intel Xeon).", "r²SCAN single point (16 atoms, 350 k-points, spin-polarised): 73 s on 16 vCPUs (AMD EPYC).", "Together these used 80 vCPU-minutes."]}}